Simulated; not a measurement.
{"formula": "Ni8As2P", "space_group": "Immm", "property": "plasma frequency and Fermi velocity", "method": {"name": "r²SCAN", "program": "The DFT code and BoltzTraP2 26.3.1", "known_error": "In our tests on 28 metals, its plasma frequencies missed the measured ones by 13% in the median and were mostly too high, most of all in the magnets Fe and FeSn, at 1.7 and 2.6 times the measured."}, "notes": ["BoltzTraP2 interpolated the bands from 1976 irreducible k-points. The sums over the Fermi surface are at 300 K, without spin–orbit coupling. The plasma frequency is Drude's, unscreened. All electrons are taken to have one mean free path λ, which isn't calculated. Correlations that make electrons heavier are left out."], "structure": {"cell": {"a": 3.607, "b": 6.63, "c": 10.509}, "sites": [["Ni", "4g", 0, 0.308, 0], ["Ni", "4i", 0, 0, 0.128], ["Ni", "8l", 0, 0.239, 0.3372], ["As", "4j", 0.5, 0, 0.3174], ["P", "2b", 0, 0.5, 0.5]], "relaxed_in": "r²SCAN", "starting_structure": "a calculated one from the Alexandria database"}, "values": {"plasma_frequency_eV": 2.81, "rms_fermi_velocity_1e5_m_per_s": 2.36, "resistivity_times_mean_free_path_1e-16_ohm_m2": 16.6, "lowest_plasma_frequency_eV": 2.3, "highest_plasma_frequency_eV": 3.08, "resistivity_times_mean_free_path_along_best_axis_1e-16_ohm_m2": 14.4, "resistivity_times_mean_free_path_along_worst_axis_1e-16_ohm_m2": 22.9}, "ground_state": {"method": "r²SCAN", "program": "dft", "energy_above_hull_meV_per_atom": 89, "magnetic_order": "none"}, "notes_on_the_results": {"notes": ["The plasma frequency is 3.08 eV along a, 2.99 along b and 2.30 along c, with a root mean square of 2.81. On their own k-mesh, these sums have 0.62 states per eV and atom at the Fermi level.", "The resistivity times λ is 14.4 × 10⁻¹⁶ Ω m² along a, 14.7 along b and 22.9 along c, with a harmonic mean of 16.6.", "The remaining notes are on the crystal's structure and ground state.", "Another structure of this formula, one from Alexandria in space group C2/m, lies 55 meV per atom below the crystal."]}, "run_times": {"this_property": ["r²SCAN single point with band energies, 8 runs (11 atoms, 432 k-points): from 11 s (bands at 98 k-points) to 92 s (bands at 645 k-points) on 16 vCPUs (Intel Xeon), summing to 4.4 min.", "BoltzTraP2, band interpolation and Boltzmann transport, 4 runs (11 atoms, 7 bands): from 3 s (98 irreducible k-points) to 18 s (1,976 irreducible k-points) on 4 vCPUs (AMD EPYC), summing to 28 s.", "Together these used 72 vCPU-minutes."]}}